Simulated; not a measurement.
{"formula": "BaAl2Sb2O7", "space_group": "R32", "property": "point defect", "of": {"defect": "F on O's site", "site": ["O", "3b", 0, 0, 0.5]}, "method": {"name": "HSE06 supercell at one k-point, with the atoms held where r²SCAN left them after a search in PBEsol, and corrected for its size", "program": "VASP 6.6.1, with our DFT code for the band gap and the permittivities, and pydefect 0.10.1 for the correction", "known_error": "Twenty donors' levels were 0.13 eV from measured ones on average, but the eight deeper than 0.1 eV were 0.3 off and the worst 1.2."}, "notes": ["Charges from +1 to −1 were calculated, in a supercell of 48 atoms whose images lie 10.2 Å apart. There, at one mean-value k-point, away from Γ, VASP relaxed nine defect structures with PBEsol, and then, with r²SCAN, the best at each charge that the defect held. A relaxation stops, often at its first step in the second functional, once it is predicted to gain under 4 meV more in the first or 8 meV in the second, and that gain is counted. One that runs out of steps may have up to 50 meV left. The size correction (after Kumagai and Oba) uses a static permittivity of 6.3 to 9.1 by axis. Of two sites it is on the one that is lowest at a charge of +1, by 0.06 eV in PBEsol. Its other charges were started only there, and on another site its levels may differ.", "VASP then ran HSE06 on three of the defect's structures and on the perfect cell, with the atoms held. Those are the states that were stable in r²SCAN or might become so, and the hybrid hasn't tested any other charge. The valence-band top is the perfect cell's highest level, moved by r²SCAN's step from its k-point to the true top, and the gap of 4.4 eV is HSE06's by our DFT code. These values leave out spin–orbit coupling, which hardly changes the ground state's gap.", "Only the nearest neighbours are listed, so longer bonds may be left out.", "The remaining notes are on the crystal's structure and ground state.", "The gap in r²SCAN is typically 20 to 30% too narrow, by our tests."], "caution": "Some of these results are doubtful; see the notes after them.", "values": {"host_band_gap_eV": 4.44, "stable_charges": null, "transition_levels": [{"charges": "+1/0", "above_valence_band_eV": null, "below_conduction_band_eV": null}, {"charges": "0/-1", "above_valence_band_eV": null, "below_conduction_band_eV": null}]}, "structure": {"cell": {"a": 5.461, "c": 24.014}, "sites": [["Ba", "3a", 0, 0, 0], ["Al", "6c", 0, 0, 0.4286], ["Sb", "6c", 0, 0, 0.2205], ["O", "3b", 0, 0, 0.5], ["O", "18f", -0.0001, 0.5899, 0.0691]], "relaxed_in": "r²SCAN", "starting_structure": "a calculated one from the Materials Project"}, "ground_state": {"method": "r²SCAN", "program": "our DFT code", "energy_above_hull_meV_per_atom": 2, "magnetic_order": "none"}, "notes_on_the_results": {"notes": ["As the Fermi level rises through the gap, the defect's charge seems to go from +1 to 0, then −1. (+1/0) isn't settled: at a charge of 0, the study in r²SCAN, with self-interaction taken out, traps its electron, and the hybrid binds it less than that study does, and by under 0.6 eV if at all, on a structure from that study. Whatever that state's energy, the charges +1 and −1 cross 4.18 eV above the valence-band top and 0.26 eV below the conduction-band bottom, so the donor level is at least that deep. (0/−1) isn't settled: at a charge of 0, the study in r²SCAN, with self-interaction taken out, traps its electron, and the hybrid binds it less than that study does, and by under 0.6 eV if at all, on a structure from that study. The charge of −1 may not be stable at all, since the state at a charge of 0 may lie lower.", "Counting from the valence-band top, the study from r²SCAN's energies, in the same gap, has (+1/0) at 3.50 eV; (0/−1) unsettled at 4.44 eV. That study's energy at a charge of 0 isn't plain r²SCAN's, whose self-interaction tends to spread a carrier. The trapped electron's energy is taken from its orbital, as calculated in the same structure without that carrier. Not all of that study's levels are settled.", "At a charge of +1, it has 2 Al at 1.81 Å, where O had 2 Al at 1.72 Å. At a charge of −1, it has 2 Al at 1.81 Å, where O had 2 Al at 1.72 Å.", "With self-interaction taken out, the study in r²SCAN traps an electron 0.94 eV from the conduction-band bottom, at a charge of 0. Methods can differ by half an eV or more on such a carrier, even on one structure.", "At a charge of −1 the extra electrons spread widely from each of the search's usual starting structures that settled in PBEsol, whose conduction band lies too low. So two distorted starting structures were relaxed again at a k-point where that band lies 0.55 eV higher. The lowest structure that kept those electrons localised was relaxed in r²SCAN at the usual k-point, and kept them there too.", "These further numbers aren't settled. A state at a charge of 0 isn't counted, since a carrier is bound less than in r²SCAN with its self-interaction taken out. If it is counted, then by HSE06's own states, at +1, 0 and −1, (+1/0) lies 0.40 eV below the conduction-band bottom, and (0/−1) lies 0.12 eV below the conduction-band bottom.", "HSE06 often makes so wide a gap too narrow, by a few tenths of an eV or, in the widest, by over 2 eV, so levels may lie further from one edge or both than is given, and one just inside the true gap may be missed."]}, "run_times": {"this_property": ["Our DFT code, r²SCAN single point (12 atoms, 49 k-points): 8 s on 4 vCPUs (AMD EPYC).", "Our DFT code, HSE06 single point with band energies (12 atoms, 36 k-points, bands at 2 k-points): 34 s on 16 vCPUs (AMD EPYC).", "Our DFT code, r²SCAN single point with band energies (12 atoms, 108 k-points, bands at 4 k-points): 12 s on 4 vCPUs (AMD EPYC).", "Our DFT code, r²SCAN DFPT Γ-point phonons, permittivity and Born charges with their ground state (12 atoms, 49 k-points, further k-points of its own for the field's response): 14 s on 16 vCPUs (AMD EPYC).", "pydefect, finite-size charge corrections, 18 runs: 2 to 4 s each on 4 vCPUs, summing to 49 s.", "Its runs, timed or not, include those on the perfect crystal, and the semilocal search for the defect's structures."]}}